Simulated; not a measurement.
{"formula": "LiVO2(TeO3)", "space_group": "P2_12_12_1", "property": "point defect", "of": {"defect": "Sb on Te's site"}, "method": {"name": "DD-RSH-CAM supercell at one k-point, with the atoms held where r²SCAN left them after a search in PBEsol, and corrected for its size", "program": "VASP 6.6.1, with our DFT code for the band gap and the permittivities, and pydefect 0.10.1 for the correction", "known_error": "Seventeen donors' levels were 0.19 eV from measured ones on average, but the six deeper than 0.1 eV were 0.4 off and the worst 1.7."}, "notes": ["Charges from +1 to −1 were calculated, in a supercell of 64 atoms whose images lie 9.8 Å apart. There, at one mean-value k-point, away from Γ, VASP relaxed eight defect structures with PBEsol, and then, with r²SCAN, the best at each charge that the defect held. A relaxation stops, often at its first step in the second functional, once it is predicted to gain under 4 meV more in the first or 8 meV in the second, and that gain is counted. One that runs out of steps may have up to 50 meV left. The size correction (after Kumagai and Oba) uses a static permittivity of 11 to 21 by axis.", "VASP then ran DD-RSH-CAM on four of the defect's structures and on the perfect cell, with the atoms held. Those are the states that were stable in r²SCAN or might become so, and the hybrid hasn't tested any other charge. The valence-band top is the perfect cell's highest level, moved by r²SCAN's step from its k-point to the true top, and the gap of 5.2 eV is DD-RSH-CAM's by our DFT code. These values leave out spin–orbit coupling, which hardly changes the ground state's gap. DD-RSH-CAM's share of exact exchange falls from 100% at short range to 23% at long range, which is the inverse of the crystal's electronic permittivity, and is half way between at 0.4 Å. Where a band edge is made of d levels whose shell isn't full, DD-RSH-CAM's gap can be far too wide: by 1 to 3 eV in the monoxides from MnO to NiO (Liu et al., 2020, J. Phys.: Condens. Matter 32, 015502). In our tests it is 0.7 eV too wide in TiO₂, whose shell is empty, and in LiCoO₂, whose cobalt has no moment, it is 6.5 eV where HSE06 gives 4.2.", "Only the nearest neighbours are listed, so longer bonds may be left out.", "The remaining notes are on the crystal's structure and ground state.", "In a chromate or an alkali metal's vanadate, the gap in r²SCAN can be too wide, as four were by 15 to 23% in our tests."], "caution": "Some of these results are doubtful; see the notes after them.", "values": {"host_band_gap_eV": 5.25, "stable_charges": [1, -1], "transition_levels": [{"charges": "+1/-1", "above_valence_band_eV": 2.61, "below_conduction_band_eV": 2.63}]}, "structure": {"cell": {"a": 5.132, "b": 8.331, "c": 9.577}, "sites": [["Li", "4a", 0.037, 0.1195, 0.0262], ["V", "4a", 0.0419, 0.4767, 0.1482], ["Te", "4a", 0.037, 0.1845, 0.6466], ["O", "4a", 0.1589, 0.508, 0.3094], ["O", "4a", 0.1647, 0.0238, 0.5312], ["O", "4a", 0.1843, 0.6758, 0.0811], ["O", "4a", 0.2156, 0.1006, 0.8077], ["O", "4a", 0.2124, 0.3244, 0.0897]], "relaxed_in": "r²SCAN", "starting_structure": "a calculated one from the Materials Project"}, "ground_state": {"method": "r²SCAN", "program": "our DFT code", "energy_above_hull_meV_per_atom": 0, "magnetic_order": "none"}, "notes_on_the_results": {"notes": ["As the Fermi level rises through the gap, the defect's charge goes from +1 to −1. (+1/−1) lies 2.61 eV above the valence-band top and 2.63 eV below the conduction-band bottom. It takes more than one electron at once (negative U), and there the charge 0 lies 0.32 eV higher.", "Counting from the valence-band top, the study from r²SCAN's energies, in HSE06's gap of 4.0 eV, has (+1/−1) at 1.73 eV. That puts (+1/−1) 2.29 eV below HSE06's conduction-band bottom.", "At a charge of −1, it has 3 O at 1.95 to 2.05 Å, where Te had 3 O at 1.86 to 1.95 Å. At a charge of +1, it has 5 O at 1.88 to 2.10 Å, where Te had 3 O at 1.86 to 1.95 Å, and lies 0.3 Å off the site.", "At a charge of 0, DD-RSH-CAM leaves a force of 1.6 eV/Å, net of any in the perfect cell, on an atom of a localised state that misses being stable by 0.32 eV, so that state might gain up to some tenths of an eV by relaxing.", "The remaining notes are on the crystal's structure and ground state.", "Learned potentials relaxed some other structures of this formula and put them higher, and DFT didn't calculate them, so one may still be lower."]}, "run_times": {"this_property": ["Our DFT code, r²SCAN DFPT permittivity and Born charges with their ground state (32 atoms, 24 k-points, further k-points of its own for the field's response): 31 s on 16 vCPUs (Intel Xeon).", "Our DFT code, RPA@r²SCAN dielectric matrix at one q-point with its ground state (32 atoms, 2 k-points, 1,708 empty bands, 150 eV screening cutoff): 1.8 min on 16 vCPUs (Intel Xeon).", "Our DFT code, DD-RSH-CAM single point (32 atoms, 45 k-points): 9.0 min on 16 vCPUs (Intel Xeon).", "Our DFT code, r²SCAN single point (32 atoms, 24 k-points): 14 s on 4 vCPUs (Intel Xeon).", "Our DFT code, HSE06 single point (32 atoms, 45 k-points): 3.2 min on 16 vCPUs (Intel Xeon).", "Our DFT code, r²SCAN single point with band energies (32 atoms, 54 k-points, bands at 4 k-points): 7 s on 16 vCPUs (AMD EPYC).", "Our DFT code, r²SCAN DFPT Γ-point phonons, permittivity and Born charges with their ground state (32 atoms, 24 k-points, further k-points of its own for the field's response): 2.3 min on 16 vCPUs (Intel Xeon).", "pydefect, finite-size charge corrections, 17 runs: 2 to 4 s each on 4 vCPUs, summing to 46 s.", "Its runs, timed or not, include those on the perfect crystal, and the semilocal search for the defect's structures."]}}